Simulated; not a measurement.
{"formula": "C13H15N3S", "space_group": "Cc", "property": "electric field gradients and quadrupole couplings", "method": {"name": "r²SCAN+rVV10", "program": "dft", "known_error": "In our tests on 74 crystals, 83 quadrupole couplings of various elements lay typically 10% from the measured ones, and within 25% four times in five, though small ones can be far off."}, "notes": ["The gradients are for atoms at rest. Vzz is the tensor's principal value of largest size. A coupling is the size of eQVzz/h, for the isotope's tabulated quadrupole moment Q (Stone, IAEA, INDC(NDS)-0833, 2021). A site's number counts its element's sites in the structure's order.", "Our tests had no ²H, and no ¹⁴N in a molecule. Where water or a CH₃, NH₃ or NH₄ group turns, a measured coupling is an average, and can be far smaller.", "The remaining notes are on the crystal's structure and ground state.", "In a crystal of molecules, the gap in r²SCAN+rVV10 was typically 35 to 45% narrower than by G₀W₀ in our tests."], "caution": "Some of these results are doubtful; see the notes after them.", "values": {"sites": {"C1": {"Vzz_1e21_V_per_m2": 3.27, "asymmetry": 0.11}, "C2": {"Vzz_1e21_V_per_m2": -3.11, "asymmetry": 0.37}, "C3": {"Vzz_1e21_V_per_m2": 2.54, "asymmetry": 0.3}, "C4": {"Vzz_1e21_V_per_m2": -2.11, "asymmetry": 0.51}, "C5": {"Vzz_1e21_V_per_m2": -1.6, "asymmetry": 0.5}, "C6": {"Vzz_1e21_V_per_m2": -1.08, "asymmetry": 0.97}, "C7": {"Vzz_1e21_V_per_m2": -2.61, "asymmetry": 0.25}, "C8": {"Vzz_1e21_V_per_m2": 0.72, "asymmetry": 0.49}, "C9": {"Vzz_1e21_V_per_m2": 1.01, "asymmetry": 0.35}, "C10": {"Vzz_1e21_V_per_m2": 2.7, "asymmetry": 0.14}, "C11": {"Vzz_1e21_V_per_m2": 2.82, "asymmetry": 0.2}, "C12": {"Vzz_1e21_V_per_m2": 2.98, "asymmetry": 0.09}, "C13": {"Vzz_1e21_V_per_m2": 2.55, "asymmetry": 0.31}, "H1": {"Vzz_1e21_V_per_m2": 2.86, "asymmetry": 0.05, "isotope": "2H", "quadrupole_coupling_size_MHz": 0.198, "highest_NQR_line_MHz": 0.151}, "H2": {"Vzz_1e21_V_per_m2": 2.89, "asymmetry": 0.07, "isotope": "2H", "quadrupole_coupling_size_MHz": 0.2, "highest_NQR_line_MHz": 0.154}, "H3": {"Vzz_1e21_V_per_m2": 3.02, "asymmetry": 0.1, "isotope": "2H", "quadrupole_coupling_size_MHz": 0.208, "highest_NQR_line_MHz": 0.162}, "H4": {"Vzz_1e21_V_per_m2": 2.89, "asymmetry": 0.11, "isotope": "2H", "quadrupole_coupling_size_MHz": 0.2, "highest_NQR_line_MHz": 0.155}, "H5": {"Vzz_1e21_V_per_m2": 2.75, "asymmetry": 0.02, "isotope": "2H", "quadrupole_coupling_size_MHz": 0.19, "highest_NQR_line_MHz": 0.143}, "H6": {"Vzz_1e21_V_per_m2": 2.83, "asymmetry": 0.02, "isotope": "2H", "quadrupole_coupling_size_MHz": 0.196, "highest_NQR_line_MHz": 0.148}, "H7": {"Vzz_1e21_V_per_m2": 2.71, "asymmetry": 0.04, "isotope": "2H", "quadrupole_coupling_size_MHz": 0.187, "highest_NQR_line_MHz": 0.142}, "H8": {"Vzz_1e21_V_per_m2": 2.85, "asymmetry": 0.03, "isotope": "2H", "quadrupole_coupling_size_MHz": 0.197, "highest_NQR_line_MHz": 0.149}, "H9": {"Vzz_1e21_V_per_m2": 2.73, "asymmetry": 0.03, "isotope": "2H", "quadrupole_coupling_size_MHz": 0.189, "highest_NQR_line_MHz": 0.143}, "H10": {"Vzz_1e21_V_per_m2": 2.7, "asymmetry": 0.04, "isotope": "2H", "quadrupole_coupling_size_MHz": 0.186, "highest_NQR_line_MHz": 0.142}, "H11": {"Vzz_1e21_V_per_m2": 2.85, "asymmetry": 0.06, "isotope": "2H", "quadrupole_coupling_size_MHz": 0.197, "highest_NQR_line_MHz": 0.151}, "H12": {"Vzz_1e21_V_per_m2": 2.78, "asymmetry": 0.05, "isotope": "2H", "quadrupole_coupling_size_MHz": 0.192, "highest_NQR_line_MHz": 0.146}, "H13": {"Vzz_1e21_V_per_m2": 2.9, "asymmetry": 0.07, "isotope": "2H", "quadrupole_coupling_size_MHz": 0.2, "highest_NQR_line_MHz": 0.154}, "H14": {"Vzz_1e21_V_per_m2": 2.94, "asymmetry": 0.06, "isotope": "2H", "quadrupole_coupling_size_MHz": 0.203, "highest_NQR_line_MHz": 0.156}, "H15": {"Vzz_1e21_V_per_m2": 2.9, "asymmetry": 0.06, "isotope": "2H", "quadrupole_coupling_size_MHz": 0.2, "highest_NQR_line_MHz": 0.153}, "N1": {"Vzz_1e21_V_per_m2": -8.51, "asymmetry": 0.9, "Vzz_axis": "at 44° to its shortest bond (to N)", "isotope": "14N", "quadrupole_coupling_size_MHz": 4.21, "highest_NQR_line_MHz": 4.1}, "N2": {"Vzz_1e21_V_per_m2": -5.11, "asymmetry": 0.5, "Vzz_axis": "at 89° to its shortest bond (to C)", "isotope": "14N", "quadrupole_coupling_size_MHz": 2.53, "highest_NQR_line_MHz": 2.21}, "N3": {"Vzz_1e21_V_per_m2": -9.19, "asymmetry": 0.19, "Vzz_axis": "at 64° to its shortest bond (to N)", "isotope": "14N", "quadrupole_coupling_size_MHz": 4.54, "highest_NQR_line_MHz": 3.62}, "S": {"Vzz_1e21_V_per_m2": -21.3, "asymmetry": 0.87, "isotope": "33S", "quadrupole_coupling_size_MHz": 35.8, "highest_NQR_line_MHz": 20.0}}}, "structure": {"cell": {"a": 17.258, "b": 5.054, "c": 14.587, "beta": 112.83}, "sites": [["C", "4a", 0, -0.0051, 0], ["C", "4a", 0.0115, 0.1716, 0.1573], ["C", "4a", 0.0328, 0.1831, 0.0746], ["C", "4a", 0.1086, 0.4683, 0.7544], ["C", "4a", 0.1138, 0.3373, 0.8401], ["C", "4a", 0.1661, 0.1309, 0.9012], ["C", "4a", 0.226, 0.0175, 0.3876], ["C", "4a", 0.2453, 0.2759, 0.5448], ["C", "4a", 0.273, 0.2321, 0.459], ["C", "4a", 0.3277, 0.2039, 0.2894], ["C", "4a", 0.4239, 0.2937, 0.089], ["C", "4a", 0.4457, 0.3001, 0.0068], ["C", "4a", 0.4568, 0.4776, 0.1648], ["H", "4a", 0.0159, 0.0033, 0.9352], ["H", "4a", 0.0726, 0.3387, 0.0661], ["H", "4a", 0.1436, 0.4521, 0.7077], ["H", "4a", 0.153, 0.0907, 0.9667], ["H", "4a", 0.1788, 0.3293, 0.518], ["H", "4a", 0.2544, 0.0987, 0.5907], ["H", "4a", 0.2665, 0.4178, 0.4179], ["H", "4a", 0.282, 0.4353, 0.5922], ["H", "4a", 0.3033, 0.4051, 0.2831], ["H", "4a", 0.3406, 0.1893, 0.488], ["H", "4a", 0.3437, 0.1592, 0.2258], ["H", "4a", 0.3847, 0.1843, 0.3564], ["H", "4a", 0.3815, 0.1422, 0.0948], ["H", "4a", 0.4206, 0.1563, 0.9475], ["H", "4a", 0.4419, 0.4722, 0.2302], ["N", "4a", 0.011, 0.3774, 0.3049], ["N", "4a", 0.0446, 0.3573, 0.2355], ["N", "4a", 0.0525, 0.442, 0.8676], ["S", "4a", 0.2494, 0.0396, 0.7826]], "relaxed_in": "r²SCAN+rVV10", "starting_structure": "a measured one from the Crystallography Open Database"}, "ground_state": {"method": "r²SCAN+rVV10", "program": "dft", "energy_above_hull_meV_per_atom": 220, "magnetic_order": "none"}, "notes_on_the_results": {"notes": ["By Löwdin's projections, N1's p orbital along the axis of Vzz holds 1.46 electrons, and the two across it 1.07 each on average; N2's p orbital along the axis of Vzz holds 1.43 electrons, and the two across it 1.15 each on average; N3's p orbital along the axis of Vzz holds 1.55 electrons, and the two across it 1.10 each on average. These counts move charge from anions to cations, so they compare only between sites with like neighbours, and to about 0.03 electron. In our tests such counts followed large changes of a gradient, but not always those of about 10%.", "Where the asymmetry is near 1, Vzz's sign and axis say little."]}, "run_times": {"this_property": ["r²SCAN+rVV10 single point with electric field gradients (64 atoms, 100 k-points): 38 s on 16 vCPUs (AMD EPYC).", "r²SCAN+rVV10 single point (64 atoms, 100 k-points): 41 s on 16 vCPUs (AMD EPYC).", "Together these used 21 vCPU-minutes."]}}